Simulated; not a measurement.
{"material": "amorphous Ge₁₀P₅Se₇₈Te₇", "family": "infrared chalcogenide glasses", "design": {"base": "Se", "second": "Ge", "second_percent": 10, "third": "Te", "third_percent": 7, "fourth": "P", "fourth_percent": 5}, "nominal_atomic_percent": {"Ge": 10.0, "P": 5.0, "Se": 78.0, "Te": 7.0}, "method": "One cell of this glass, which learned potentials quenched from the melt and DFT then relaxed. One cell's values scatter about the glass's. The melts were cooled under a load, which was chosen to bring six trial glasses near their measured densities. So fast a quench leaves more disorder than a real glass has, and the composition may really crystallise or unmix. VASP then calculated the cells in r²SCAN+rVV10 at one k-point, without spin. A learned potential proposes how the ions follow a strain or a field, and directions in which it slides are pinned. That can leave one cell's modulus a fifth too high. The moduli are Voigt's averages, an upper bound. Neighbours are counted within 0.4 Å of the sum of their covalent radii but not across four-membered rings, and their means are over the atoms. The mean bond length averages each kind of bond's median. The formation energy is from the elements' crystals and molecules, with no correction. The electrons' responses are plain r²SCAN's. The spectrum is of independent electrons on a finer mesh, with the empty bands raised by HSE06's shift. Tauc's line is fitted where α is 100,000 to 400,000 per cm. The index is at 1550 nm, from that spectrum alone. The index leaves out the defects' absorption, below the Tauc gap or under 0.25 eV in r²SCAN. A nearly gapless cell's index can be a fifth from the others'.", "check_against_measurements": {"summary": "Against measurements on chalcogenide films and glasses, this method's mean error, and its root-mean-square error in a change, were: density 3% low and 4% (32 cases, and 1 with no value); Young's modulus 14% low and 20% (32 cases); index 7% high and 11% (18 cases); dielectric constant κ 4% high and 24% (8 cases, and 2 with no value); Tauc gap 22% low and 29% (27 cases). Over amorphous materials of all sorts, they were 1% high and 2% for 50 bond lengths, and 1% high and 13% for 53 coordination numbers. Between like materials the Tauc gap did no better than predicting no change. There were too few cases to judge dielectric constant κ. No formation energy or thermal conductivity was compared.", "properties": {"density": {"bar": "met", "least_change_taken_as_resolved": "10%"}, "Young's modulus": {"bar": "missed, with an error in a change of 20%, against a bar of 13% and 44% for predicting no change", "least_change_taken_as_resolved": "22%"}, "refractive index": {"bar": "missed, with an error in a change of 11%, against a bar of 3.5% and 22% for predicting no change", "least_change_taken_as_resolved": "13%"}, "mean bond length": {"bar": "missed, with an error in a change of 2.7% among films, against a bar of 2% and 22% for predicting no change", "least_change_taken_as_resolved": "4%"}, "mean coordination number": {"bar": "missed, with an error in a change of 13% (15% among films), against a bar of 10% and 69% for predicting no change", "least_change_taken_as_resolved": "17%"}}, "failed": {"Tauc gap, between like materials": "an error in a change of 29%, against a bar of 9% and 24% for predicting no change"}}, "atoms_in_the_cell": {"Ge": 10, "P": 6, "Se": 79, "Te": 7}, "density_g_per_cm3": 4.315, "youngs_modulus_gpa": 15.028, "mean_coordination": 2.333, "mean_bond_length_angstrom": 2.388, "formation_energy_ev_per_atom": -0.007, "bulk_modulus_gpa": 10.402, "shear_modulus_gpa": 5.967, "failures": [], "structure_from_the_learned_potential": {"cubic_cell_side_angstrom": 14.586, "positions_angstrom": {"Ge": [[4.155, 13.224, 4.423], [13.135, 8.263, 8.682], [8.635, 0.143, 13.524], [13.963, 1.139, 1.535], [11.106, 0.28, 6.14], [6.009, 2.505, 5.009], [12.668, 2.184, 8.666], [12.636, 12.658, 0.384], [6.665, 10.193, 11.974], [10.121, 9.092, 7.454]], "P": [[1.57, 12.339, 5.877], [4.584, 1.42, 1.869], [12.281, 7.76, 5.093], [12.041, 7.183, 1.66], [8.209, 1.621, 2.162], [7.034, 11.51, 4.835]], "Se": [[13.348, 1.574, 10.868], [5.006, 13.775, 2.218], [13.063, 0.16, 7.494], [9.714, 2.147, 12.809], [13.227, 11.998, 12.714], [12.174, 0.399, 0.196], [0.516, 8.519, 9.987], [11.752, 10.165, 8.788], [4.713, 8.886, 12.502], [2.483, 11.723, 13.324], [3.18, 10.243, 11.478], [6.414, 7.533, 3.063], [8.59, 9.072, 11.286], [10.087, 2.424, 6.412], [5.229, 1.627, 7.04], [14.048, 7.671, 6.502], [11.371, 5.711, 4.807], [13.251, 8.435, 3.17], [7.644, 0.927, 4.212], [2.657, 6.134, 4.604], [6.837, 4.661, 5.561], [9.781, 12.96, 6.799], [7.958, 10.011, 7.896], [2.452, 1.3, 11.748], [3.011, 11.146, 4.561], [3.385, 13.749, 8.873], [1.994, 12.034, 8.139], [9.895, 7.785, 2.034], [12.246, 5.146, 2.653], [5.721, 6.119, 11.186], [1.615, 3.808, 2.103], [14.352, 12.368, 1.993], [5.992, 13.142, 6.014], [10.279, 13.417, 12.492], [6.472, 7.491, 9.444], [2.301, 14.436, 5.294], [12.601, 8.614, 12.668], [3.33, 8.409, 7.507], [5.163, 6.961, 7.559], [5.711, 7.32, 0.831], [1.173, 14.147, 1.247], [13.376, 1.505, 3.828], [9.259, 5.432, 11.731], [3.316, 3.499, 11.346], [0.707, 5.589, 3.551], [7.734, 5.668, 3.632], [13.376, 6.586, 13.462], [6.364, 14.338, 12.922], [3.144, 1.86, 0.35], [8.652, 14.188, 1.305], [7.745, 14.57, 9.293], [10.763, 9.43, 5.171], [1.716, 0.721, 9.614], [10.339, 2.679, 8.723], [2.064, 4.941, 12.676], [9.844, 3.022, 2.153], [3.943, 2.444, 3.788], [7.291, 4.366, 11.066], [9.209, 12.171, 4.637], [14.45, 3.299, 0.641], [10.237, 6.672, 7.712], [0.758, 3.093, 6.295], [14.166, 11.743, 5.622], [14.488, 10.096, 13.157], [6.553, 2.935, 8.504], [10.884, 11.296, 1.258], [3.427, 10.758, 0.634], [6.425, 2.561, 1.105], [6.352, 11.041, 2.877], [5.894, 11.624, 10.252], [11.559, 14.556, 3.851], [7.372, 11.27, 14.026], [1.758, 7.005, 8.603], [11.741, 6.489, 9.509], [3.453, 6.729, 0.762], [8.12, 12.558, 10.333], [12.662, 3.476, 12.032], [13.715, 4.123, 7.707], [6.873, 9.517, 5.869]], "Te": [[14.403, 5.284, 11.36], [9.189, 7.865, 14.127], [2.898, 4.329, 6.586], [9.365, 4.326, 14.156], [6.054, 1.231, 10.826], [2.145, 8.802, 1.608], [9.818, 10.635, 13.498]]}}, "structure_relaxed_by_dft": {"cubic_cell_side_angstrom": 14.574, "positions_angstrom": {"Ge": [[4.14, 13.271, 4.402], [13.125, 8.41, 8.53], [8.598, 0.164, 13.512], [13.915, 1.19, 1.526], [10.982, 0.35, 6.122], [5.996, 2.509, 5.147], [12.554, 2.3, 8.64], [12.691, 12.7, 0.309], [6.64, 10.156, 11.952], [10.078, 9.185, 7.309]], "P": [[1.524, 12.357, 5.803], [4.592, 1.506, 1.92], [12.232, 7.742, 4.967], [11.965, 6.829, 1.695], [8.168, 1.586, 2.215], [6.945, 11.483, 4.809]], "Se": [[13.272, 1.669, 10.82], [4.963, 13.848, 2.21], [12.901, 0.223, 7.52], [9.694, 2.187, 12.885], [13.323, 11.842, 12.703], [12.178, 0.434, 0.095], [0.459, 8.784, 9.889], [11.731, 10.325, 8.549], [4.647, 8.845, 12.401], [2.537, 11.747, 13.407], [3.183, 10.321, 11.47], [6.536, 7.427, 3.018], [8.588, 9.037, 11.159], [9.952, 2.497, 6.373], [5.242, 1.617, 7.179], [14.018, 7.758, 6.349], [11.345, 5.657, 4.772], [13.143, 8.35, 2.975], [7.55, 0.889, 4.249], [2.682, 6.214, 4.772], [6.948, 4.645, 5.642], [9.658, 13.002, 6.776], [7.925, 10.078, 7.853], [2.376, 1.016, 11.753], [2.98, 11.198, 4.472], [3.298, 13.576, 8.876], [1.91, 11.928, 8.039], [9.871, 7.328, 1.686], [12.433, 4.868, 2.762], [5.752, 6.077, 11.141], [1.624, 3.894, 2.123], [14.36, 12.437, 1.967], [5.93, 13.108, 6.046], [10.307, 13.562, 12.481], [6.498, 7.378, 9.335], [2.308, 14.484, 5.316], [12.54, 8.57, 13.163], [3.398, 8.562, 7.642], [5.079, 6.94, 7.501], [5.788, 7.236, 0.806], [1.188, 14.25, 1.267], [13.329, 1.502, 3.853], [9.262, 5.443, 11.982], [3.428, 3.096, 11.263], [0.771, 5.647, 3.685], [7.735, 5.466, 3.565], [13.101, 6.595, 14.264], [6.344, 14.331, 12.89], [3.205, 1.951, 0.369], [8.62, 14.172, 1.322], [7.758, 14.473, 9.151], [10.666, 9.386, 4.979], [1.529, 0.453, 9.677], [10.225, 2.818, 8.679], [2.222, 4.611, 12.596], [9.872, 2.914, 2.303], [3.956, 2.5, 3.861], [7.307, 4.317, 11.221], [9.156, 12.093, 4.649], [14.435, 3.379, 0.655], [10.272, 6.773, 7.612], [0.717, 3.098, 6.256], [14.112, 11.775, 5.532], [14.533, 9.994, 13.437], [6.576, 3.056, 8.534], [10.917, 11.336, 1.218], [3.594, 10.743, 0.612], [6.45, 2.596, 1.123], [6.297, 10.992, 2.853], [5.924, 11.552, 10.184], [11.498, 14.552, 3.841], [7.413, 11.234, 13.979], [1.748, 7.174, 8.708], [11.728, 6.685, 9.441], [3.502, 6.707, 0.742], [8.153, 12.533, 10.29], [12.876, 3.658, 11.997], [13.602, 4.158, 7.562], [6.776, 9.503, 5.882]], "Te": [[0.131, 5.303, 11.321], [9.23, 7.918, 13.509], [2.819, 4.342, 6.713], [9.397, 4.236, 14.414], [6.263, 1.3, 10.805], [2.324, 8.772, 1.661], [9.911, 10.731, 13.486]]}}, "run_times": ["melt and quench on a learned NEP in LAMMPS, and an anneal on PET-MAD-S 1.6, 6 runs (97 to 102 atoms): 702 to 961 s each on 4 vCPUs (AMD EPYC, Intel Xeon).", "r²SCAN+rVV10 relaxation in VASP, 6 runs (97 to 102 atoms): 919 to 2,046 s each on 16 vCPUs (AMD EPYC, Intel Xeon).", "r²SCAN response to a field in VASP, 4 runs (97 to 102 atoms): 1,541 to 2,308 s each on 16 vCPUs (AMD EPYC, Intel Xeon).", "r²SCAN+rVV10 force constants in VASP, 4 runs (97 to 102 atoms): 533 to 855 s each on 16 vCPUs (AMD EPYC, Intel Xeon).", "r²SCAN+rVV10 elastic constants in VASP, 6 runs (97 to 102 atoms): 660 to 1,743 s each on 16 vCPUs (AMD EPYC, Intel Xeon).", "HSE06 levels in VASP, 4 runs (97 to 102 atoms): 134 to 213 s each on 16 vCPUs (AMD EPYC, Intel Xeon).", "r²SCAN optical spectrum in VASP, 4 runs (97 to 102 atoms): 470 to 719 s each on 16 vCPUs (AMD EPYC, Intel Xeon)."]}